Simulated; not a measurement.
{"formula": "TiIrAuZn", "space_group": "P4mm", "property": "electric field gradients and quadrupole couplings", "method": {"name": "r²SCAN", "program": "dft", "known_error": "These runs use's own PAW data, which differ from the ground state's."}, "notes": ["The gradients are for atoms at rest. Vzz is the tensor's principal value of largest size. A coupling is the size of eQVzz/h, for the isotope's tabulated quadrupole moment Q (Stone, IAEA, INDC(NDS)-0833, 2021).", "Spin–orbit coupling is left out, which can move the gradients at and beside Ir and Au. In our tests it moved some heavy elements' by next to nothing, and Bi's in Bi₂Se₃ by over half."], "caution": "Some of these results are doubtful; see the notes after them.", "values": {"sites": {"Ti": {"Vzz_1e21_V_per_m2": 0.94, "asymmetry": 0.0, "isotope": "49Ti", "quadrupole_coupling_size_MHz": 5.59, "highest_NQR_line_MHz": 1.2}, "Ir": {"Vzz_1e21_V_per_m2": 1.63, "asymmetry": 0.0, "isotope": "191Ir", "quadrupole_coupling_size_MHz": 32.2, "highest_NQR_line_MHz": 16.1}, "Au": {"Vzz_1e21_V_per_m2": -3.47, "asymmetry": 0.0, "Vzz_axis": "along c", "isotope": "197Au", "quadrupole_coupling_size_MHz": 45.9, "highest_NQR_line_MHz": 23.0}, "Zn": {"Vzz_1e21_V_per_m2": 0.47, "asymmetry": 0.0, "isotope": "67Zn", "quadrupole_coupling_size_MHz": 1.4, "highest_NQR_line_MHz": 0.419}}}, "structure": {"cell": {"a": 2.95, "c": 7.034}, "sites": [["Ti", "1a", 0, 0, 0], ["Ir", "1b", 0.5, 0.5, 0.2225], ["Au", "1b", 0.5, 0.5, 0.7149], ["Zn", "1a", 0, 0, 0.4598]], "relaxed_in": "r²SCAN", "starting_structure": "a calculated one from the Alexandria database"}, "ground_state": {"method": "r²SCAN", "program": "dft", "energy_above_hull_meV_per_atom": 53, "magnetic_order": "none"}, "notes_on_the_results": {"notes": ["By Löwdin's projections in the DFT code, Au's d orbitals hold 9.69 electrons, and dxy + dx²−y² − (dxz + dyz)/2 − dz² is +0.01, with z along the axis of Vzz. These counts move charge from anions to cations, so they compare only between sites with like neighbours, and to about 0.03 electron. A positive imbalance makes Vzz more positive, but uneven p orbitals, which aren't counted, often outweigh it.", "The gradient at Au is less sure than the known error says. Those of linear gold(I) were 11 to 38% too small, and those of square-planar gold(III) up to 1.9 mm/s off, most of all where the measured one is near zero.", "The gradient at Ir is less sure than the known error says.", "At Ti, Ir and Zn, a coarser mesh of k-points may change the gradient by up to a quarter, or by 0.04 × 10²¹ V/m² where it is small."]}, "run_times": {"this_property": ["r²SCAN single point with electric field gradients (4 atoms, 15,884 k-points): 3.0 min on 4 vCPUs (Intel Xeon).", "r²SCAN single point with electric field gradients on a coarser k-mesh as a check (4 atoms, 6,272 k-points): 23 s on 4 vCPUs (Intel Xeon).", "r²SCAN single point (4 atoms, 3,388 k-points): 69 s on 4 vCPUs (Intel Xeon).", "Together these used 18 vCPU-minutes."]}}